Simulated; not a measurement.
{"formula": "TlSbO3", "space_group": "R-3", "property": "orbital make-up of the electronic states", "method": {"name": "r²SCAN+rVV10, with Löwdin's projections of the states", "program": "our DFT code", "known_error": "In our tests on 61 crystals, our DFT code and VASP agreed within 0.05 eV on a centre and 1 point on a share nine times in ten, but another choice of orbitals often changes a share by 10 to 60% of itself, and typically moves a centre by 0.1 eV, or by 0.3 for an early metal's d and 0.7 for a metal's p."}, "notes": ["Our DFT code projects the states on free atoms' orbitals, made orthogonal by Löwdin's method, and our own script averages over energy, so counts and shares are approximate.", "A shell's centre is the mean energy of the middle 80% of its filled states, over all its element's atoms, and its marks are the means around their 10% and 90% points. Its count includes its share of the bonds, so a formally empty shell has one too.", "What a shell has below the lowest energy that is counted, as in the 2s bands of N, O and F, is left out, so its count can be short.", "Energies are from the valence-band top, and states are counted down to −12 eV, or −17 for Tl 6s and Sb 5s. A shell may have gaps between its marks, so its centre is a mean and needn't be a level. Weight in a distant band can pull a mark far out, and the centre too.", "The shares of the highest filled and the lowest empty state are means over any states that are degenerate with them. Those within 0.3 eV can differ, since a flatter band nearby can outweigh that state.", "The rest of the states lies in shells that aren't named, such as most elements' outer s, or in no orbital, as between the atoms.", "These states are calculated without spin–orbit coupling, which would split Sb 5p and Tl 6p.", "The remaining notes are on the crystal's structure and ground state.", "The gap in r²SCAN+rVV10 is typically 20 to 30% too narrow, by our tests."], "structure": {"cell": {"a": 5.322, "c": 21.064}, "sites": [["Tl", "6c", 0, 0, 0.1248], ["Sb", "6c", 0, 0, 0.3335], ["O", "18f", -0.0001, 0.381, 0.0526]], "relaxed_in": "r²SCAN+rVV10", "starting_structure": "a calculated one from the Materials Project"}, "values": {"filled_shells": {"Tl 6s": {"electrons_per_atom": 1.7, "centre_eV": -3.19, "lower_mark_eV": -6.1, "upper_mark_eV": -0.5}, "Tl 6p": {"electrons_per_atom": 0.7, "centre_eV": -3.1, "lower_mark_eV": -5.8, "upper_mark_eV": -1.0}, "Sb 5s": {"electrons_per_atom": 0.7, "centre_eV": -8.78, "lower_mark_eV": -10.1, "upper_mark_eV": -7.2}, "Sb 5p": {"electrons_per_atom": 1.1, "centre_eV": -5.31, "lower_mark_eV": -6.4, "upper_mark_eV": -3.7}, "O 2p": {"electrons_per_atom": 5.0, "centre_eV": -3.31, "lower_mark_eV": -6.7, "upper_mark_eV": -1.7}}, "shares_within_0.3_eV_of_the_valence_band_top_percent": {"Tl 6s": 56, "O 2p": 34, "Tl 6p": 3, "Sb 5p": 2, "the rest": 3}, "shares_within_0.3_eV_of_the_conduction_band_bottom_percent": {"Tl 6p": 34, "O 2p": 25, "Sb 5s": 23, "Tl 6s": 3, "Sb 5p": 1, "the rest": 15}, "shares_of_the_highest_filled_state_percent": {"Tl 6s": 61, "O 2p": 31, "Sb 5p": 3, "Tl 6p": 1, "the rest": 4}, "shares_of_the_lowest_empty_state_percent": {"Tl 6p": 32, "O 2p": 23, "Sb 5s": 21, "Tl 6s": 7, "the rest": 15}}, "ground_state": {"method": "r²SCAN+rVV10", "program": "our DFT code", "energy_above_hull_meV_per_atom": 0, "magnetic_order": "none"}, "run_times": {"this_property": ["Our DFT code, r²SCAN+rVV10 single point with density of states (10 atoms, 6×6×6 k-mesh, 12×12×12 k-mesh for the density of states): 18 s on 16 vCPUs (AMD EPYC)."]}}